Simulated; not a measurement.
{"property": "how strain changes a point defect's energies", "host": "L1₂ Al3Sc", "formula": "Al3Sc", "defect": "Ru on a site of Sc", "symbol": "Ru_Sc", "method": "Plane-wave PAW DFT, in a supercell of 108 sites with 6×6×6 k-points, Methfessel–Paxton smearing of 0.2 eV and the defect's own symmetry, at 0 K and without vibrations, dispersion or spin–orbit coupling. It started on that site and was rattled and relaxed, and no other site was searched. PBEsol relaxed the atoms to 0.005 eV/Å without strain, and to 0.01 at each strain of the series. r²SCAN and RPBE each moved the atoms again, without strain. Each method has its own lattice and elastic constants, and its cutoff's middle is 390 eV in PBEsol, 450 eV in r²SCAN and 390 eV in RPBE. Each relaxed cell was searched for lower electronic states of that symmetry. A strained one starts from the unstrained structure and magnetic order, so another form may come lower under strain. Dipoles come from the stress less the perfect supercell's, averaged over the defect's own symmetry.", "known_error": "On about 4×4×4 k-points the main method (PBEsol, or RPBE in Fe, Co and Ni) missed 63 measured volumes of solutes and vacancies in elemental metals by just over 25% of their mean size on average, with every clear sign right, which narrowly fails a mark that was set beforehand. It was worst in iron and for both vacancies that were checked, whose contractions came out about twice the measured ones. No compound was checked. The series' departures from straight lines depend on the k-mesh, and are unsure.", "definitions": "Strain and stress are positive in tension. The conventional cell's a lies along x and its b in the plane of x and y, and tensors are listed as xx, yy, zz, yz, xz and xy. The elastic dipole is minus the formation energy's slope in the strain, with the atoms' chemical potentials fixed. The relaxation volume is that energy's slope in the pressure, where 1 Å³ is 6.24 meV/GPa. It's the crystal's change of volume at a fixed number of sites. An atom's listed neighbours are only its nearest, and may leave out bonds that are over about a tenth longer. Under biaxial strain the crystal is a film on the named plane with a free face, and under uniaxial stress a bar along the named direction with free sides, both by linear elasticity. Slopes are for the printed orientation under each equivalent plane or direction. The series takes at each sign the one that lowers the energy most, as if the defect could turn.", "notes": [], "host_crystal": {"space_group": "Pm-3m", "a_b_c_Å": {"PBEsol": [4.071, 4.071, 4.071], "r²SCAN": [4.086, 4.086, 4.086], "RPBE": [4.138, 4.138, 4.138]}, "volume_per_atom_Å3": {"PBEsol": 16.87, "r²SCAN": 17.06, "RPBE": 17.71}, "bulk_modulus_GPa": {"PBEsol": 92, "r²SCAN": 94, "RPBE": 83}, "elastic_constants_in_PBEsol_GPa": {"C11": 192, "C12": 42, "C44": 78}}, "structure_in_PBEsol": {"point_group_within_0.04_Å": "4mm", "in_words": "One Ru has 4 Al at 2.53 Å and 4 Al at 2.82 Å, and lies 0.53 Å from a site of Sc, which in the perfect crystal has 12 neighbours at a mean 2.88 Å.", "nearest_atoms_Å": ["Ru 0.00 0.00 0.00", "Al 0.00 1.51 2.03", "Al 2.03 1.51 0.00", "Al 0.00 1.51 -2.03", "Al -2.03 1.51 0.00", "Al 1.96 -0.52 1.96", "Al 1.96 -0.52 -1.96", "Al -1.96 -0.52 1.96", "Al -1.96 -0.52 -1.96"]}, "Bader_charges_and_volumes_in_PBEsol": "Ru -2.68 e and 27.9 Å³; the perfect host's Al -0.36 e and 18.4 Å³; the perfect host's Sc +1.09 e and 12.2 Å³", "elastic_dipole_eV": {"PBEsol": [-4.8, -1.3, -4.8, 0.0, 0.0, 0.0], "r²SCAN": [-5.3, -1.9, -5.3, 0.0, 0.0, 0.0], "RPBE": [-4.5, -0.3, -4.5, 0.0, 0.0, 0.0]}, "relaxation_volume_Å3": {"PBEsol": -6.3, "r²SCAN": -7.1, "RPBE": -6.0}, "slopes_of_the_formation_energy": {"meV_per_%_of_biaxial_strain": {"(0 0 1), (1 0 0)": {"PBEsol": 40, "r²SCAN": 50, "RPBE": 28}, "(0 1 0)": {"PBEsol": 90, "r²SCAN": 98, "RPBE": 88}}, "meV_per_%_of_strain_under_uniaxial_stress": {"[1 0 0], [0 0 1]": {"PBEsol": 37, "r²SCAN": 41, "RPBE": 36}, "[0 1 0]": {"PBEsol": -4, "r²SCAN": 1, "RPBE": -13}}}, "agreement_of_the_methods": "Each of the defect's volumes and slopes has 3 methods. Of the 5 that aren't close to zero, they differ on the sign of 1 (the uniaxial slope for the defect on [0 1 0]), and their range is a median 16% of the largest size.", "series_in_PBEsol": {"hydrostatic_pressure": {"volume_change_%": [-1.5, 0.0, 1.5], "pressure_GPa": [1.42, 0.0, -1.33], "defect": {"change_in_formation_energy_meV": [-57, 0, 52], "mean_distance_from_Ru_to_its_8_nearest_Al_Å": [2.672, 2.674, 2.677]}}, "biaxial_strain_on_(0 0 1)_unless_another_is_named": {"strain_%": [-2.0, -1.0, 0.0, 1.0, 2.0], "stress_GPa": [-4.75, -2.26, 0.0, 2.05, 3.88], "volume_change_per_unit_strain": 1.56, "defect": {"plane": ["(0 1 0)", "(0 1 0)", null, "(0 0 1)", "(0 0 1)"], "change_in_formation_energy_meV": [-215, -99, 0, 25, 22], "mean_distance_from_Ru_to_its_8_nearest_Al_Å": [2.636, 2.655, 2.674, 2.669, 2.666]}}, "uniaxial_stress_along_[1 0 0]_unless_another_is_named": {"strain_%": [-1.0, 0.0, 1.0], "stress_GPa": [-1.79, 0.0, 1.74], "volume_change_per_unit_strain": 0.64, "defect": {"direction": ["[1 0 0]", null, "[0 1 0]"], "change_in_formation_energy_meV": [-43, 0, -14], "mean_distance_from_Ru_to_its_8_nearest_Al_Å": [2.666, 2.674, 2.662]}}}, "run_times": ["PBEsol relaxation, in the DFT code (108 atoms): 26 s on 32 vCPUs (AMD EPYC).", "PBEsol relaxation and search for lower states of the perfect supercell, in the DFT code (108 atoms): 32 s on 32 vCPUs (AMD EPYC).", "PBEsol relaxation and search for lower states, in the DFT code (108 atoms): 213 s on 32 vCPUs (AMD EPYC).", "PBEsol relaxations and searches for lower states under strain of the perfect supercell, in the DFT code, 5 runs (108 atoms): 64 to 226 s each on 32 vCPUs (AMD EPYC).", "PBEsol relaxations and searches for lower states under strain, in the DFT code, 3 runs (108 atoms): 362 to 990 s each on 32 vCPUs (AMD EPYC, Intel Xeon).", "r²SCAN relaxation and search for lower states of the perfect supercell, in the DFT code (108 atoms): 53 s on 32 vCPUs (AMD EPYC).", "r²SCAN relaxation and search for lower states, in the DFT code (108 atoms): 334 s on 32 vCPUs (AMD EPYC).", "RPBE relaxation and search for lower states of the perfect supercell, in the DFT code (108 atoms): 46 s on 32 vCPUs (AMD EPYC).", "RPBE relaxation and search for lower states, in the DFT code (108 atoms): 268 s on 32 vCPUs (AMD EPYC)."]}